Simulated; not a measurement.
{"formula": "ZrO2", "space_group": "Pca2_1", "property": "band gap", "method": {"name": "HSE06, without phonons or spin–orbit coupling, but for the values that name the coupling", "program": "dft"}, "notes": ["HSE06's band edges were sought on its k-mesh, at points where the ground state's bands lie at or near their edges, and where its own levels pointed to a narrower gap. So a place that symmetry doesn't fix is usually taken from those bands, and is only rough.", "Coordinates of k are in the reciprocal axes of the conventional cell."], "structure": {"cell": {"a": 5.287, "b": 5.073, "c": 5.098}, "sites": [["Zr", "4a", 0.0306, 0.2335, 0], ["O", "4a", 0.1341, 0.4322, 0.3584], ["O", "4a", 0.2294, 0.9636, 0.7512]], "relaxed_in": "r²SCAN", "starting_structure": "a calculated one from the Materials Project"}, "values": {"band_gap_eV": 5.5, "gap_type": "indirect", "valence_top_at": "Γ", "conduction_bottom_at": "near k = (0.27, 0.44, 0.39)", "least_direct_gap_eV": 5.63, "least_direct_gap_at": "near k = (0.07, 0.5, 0)", "band_gap_with_spin_orbit_eV": 5.48}, "measured": ["Measured on ZrO2 (phase not stated): band gap 5.8 eV (gate oxide).", "Measured on ZrO2 (phase not stated): band gap 5.8 eV.", "Measured on ZrO2 (monoclinic, P21/c): smallest direct gap 5.3 eV (electron energy loss spectroscopy)."], "ground_state": {"method": "r²SCAN", "program": "dft", "energy_above_hull_meV_per_atom": 17, "band_gap_eV": 4.4, "magnetic_order": "none"}, "notes_on_the_results": {"notes": ["The gap with spin–orbit coupling is HSE06's, less the 0.02 eV that the coupling takes from the gap in r²SCAN on this structure.", "The remaining notes are on the crystal's structure and ground state.", "The crystal lies 17 meV per atom above another structure of this formula, a measured one (COD 2300296) in space group P2_1/c."], "on_the_method": {"known_error": "In our tests on crystals other than halides to which it gave 4 to 6 eV, HSE06 missed 14 measured band gaps by 0.4 eV on average, nearly always too narrow, and 28 edges of absorption by as much, either way."}}, "run_times": {"this_property": ["HSE06 single point with band energies (12 atoms, 36 k-points, bands at 3 k-points): 17 s on 16 vCPUs (AMD EPYC).", "r²SCAN+SOC single point with band energies (12 atoms, 72 k-points, with a search for the band edges): 2.8 min on 16 vCPUs (AMD EPYC).", "Together these used 50 vCPU-minutes.", "Of these, the runs added for a study of the band edges with spin–orbit coupling used 45 vCPU-minutes."]}}